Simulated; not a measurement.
{"material": "amorphous SiO₂/largely crystalline HfO₂ with an oxide layer of 50% Sr and 50% Ti", "family": "dipole layers between amorphous silica and largely crystalline hafnia", "design": {"dopant": "Sr", "codopant": "Ti", "share": 50}, "added_cations_1e14_per_cm2": {"Sr": 3.63, "Ti": 3.63}, "method": "Learned potentials made this structure. NEP89 quenched the two films, and PET-MAD relaxed them, and then, with every mass set to 25 u, melted the middle of the stack at 5000 K, held it at 3200 K for 4.5 ps, cooled it to 1400 K in 9 ps and then to 100 K, and relaxed it. r²SCAN at 500 eV (PAW, Γ point, dipole correction) then relaxed it for up to 12 steps, towards 0.12 eV/Å. Atoms tagged 0 stayed where the potentials put them, and those tagged 2 moved as one body. The undoped stacks' and crystalline oxides' values were calculated beforehand in the DFT code, with the same PAW files. A threshold shift is the vacuum step of a blank, which is the same stack with a layer of HfO₂, less this stack's.", "check_against_measurements": "This method missed its check: for six elements, differences between mean shifts were 0.32 V off, where 0.25 was allowed and predicting no change gives 0.44. That supports a large change's direction, and not its size. The other quantities are unchecked. Measured with Sr alone, in other stacks: the most negative of five caps of unknown dose (Kirsch et al., Applied Physics Letters, 2008), whose shifts were 0.25 to 0.6 V in size (Sivasubramani et al., VLSI Symposium 2007). Measured with Ti alone, in other stacks: about +0.25 V for 1 nm of its oxide (Maeng et al., Applied Physics Letters 96, 082905, 2010).", "limits": "There is no silicon channel, gate metal or fixed charge, and the layer was put at the interface by hand. The potentials have no explicit long-range electrostatics. PET-MAD's energies favour large dipoles more than r²SCAN's do, so it probably exaggerates differences between layers. The slab's free faces can set its gap. The melt's height is fixed by an assumed volume for each oxide, which the added thickness mostly repeats.", "note": "This is one small glass. Its step scatters from glass to glass by 0.6 to 1.2 V, depending on the layer, so only the mean of many is a prediction. A state's shares are as the DFT code divides it among the atoms, and another division would give other shares.", "zero_of_the_shifts": "The blank only adds HfO₂ to HfO₂, which should shift nothing, yet its vacuum step lies 0.26 ± 0.05 V from that of the stack with no layer, for an unknown cause. So the zero of these shifts is unsure by about that much, and those from the blank were mostly more negative than the measured ones.", "threshold_shift_of_all_cells_V": {"mean": -0.597, "standard_error": 0.075, "cells": 128, "mean_from_the_stack_with_no_layer": -0.332}, "r2SCAN": {"vacuum_step_hafnia_less_silica_eV": -0.787, "slab_gap_eV": 3.183, "highest_filled_state_shares": {"Si": 0.04, "O": 0.95, "Hf": 0.0, "Ti": 0.0, "Sr": 0.01}, "lowest_empty_state_shares": {"Si": 0.0, "O": 0.19, "Hf": 0.03, "Ti": 0.77, "Sr": 0.0}, "threshold_shift_V": -1.125, "largest_force_left_eV_per_angstrom": 0.082, "dopants": {"Sr": {"effective_coordination_number": 5.84, "oxygen_bond_angstrom": 2.537, "share_of_its_oxygens_on_Si": 0.52, "share_of_its_oxygens_on_Hf": 0.48}, "Ti": {"effective_coordination_number": 4.04, "oxygen_bond_angstrom": 1.882, "share_of_its_oxygens_on_Si": 0.35, "share_of_its_oxygens_on_Hf": 0.53}}, "Si_O_Si_bridges": 43, "oxygens_on_one_Si": 10, "O_O_bonds": 0}, "structure_from_the_learned_potentials": {"cell_angstrom": [10.5, 10.5, 29.0], "elements": "Si Si O O O O Si Si O Si Si Si O O Si O O O O O Si Si Si O Si Si O O Si Si O Si O O O O O Si Si O O O O O O O O O O O Si O Si O O O Si O O O Si O O O O O O O O Si Si O O O O O O O O Hf Hf O Hf Hf O O Hf O O Hf Hf O O O Hf O O O O O O O Hf O O Hf Hf Hf Hf O O Hf Hf O O O Hf Hf O O O O O O Hf O O Hf Hf O O O O Hf O O Hf O O O Hf O Hf O O Ti O O O Ti Sr Sr O Sr O O O O Ti Ti O O Sr O", "tags": "01010001011101111101010101100000111011110001101110110101101000011001101012222211222222211221121212121111111222211221222111212212121221111122111111111111111111111111", "positions_angstrom": [[0.085, 1.847, 6.256], [1.276, 8.458, 9.395], [5.733, 1.923, 8.918], [1.412, 3.872, 11.035], [9.48, 2.924, 5.624], [9.494, 8.159, 6.195], [8.336, 3.964, 6.251], [8.33, 8.178, 13.494], [6.788, 7.422, 5.966], [2.635, 2.834, 11.004], [6.931, 0.905, 9.37], [2.847, 0.066, 11.168], [6.843, 3.628, 5.677], [2.607, 7.646, 13.444], [2.781, 9.188, 13.92], [3.123, 3.128, 15.162], [4.343, 9.341, 14.296], [9.328, 9.143, 12.565], [8.656, 5.58, 6.147], [7.841, 8.364, 10.446], [0.212, 9.227, 6.546], [10.415, 3.316, 11.435], [4.4, 2.756, 8.523], [9.651, 4.472, 12.324], [8.275, 7.118, 6.627], [9.2, 8.091, 11.278], [2.353, 9.341, 10.23], [4.267, 8.167, 5.184], [3.259, 9.254, 5.934], [3.869, 7.798, 8.303], [1.657, 8.867, 5.823], [5.261, 3.991, 5.938], [5.574, 2.831, 12.381], [8.591, 6.932, 12.38], [0.664, 3.753, 14.384], [4.216, 2.88, 5.312], [4.433, 0.394, 11.325], [5.678, 1.249, 12.018], [5.898, 9.664, 14.167], [3.729, 3.32, 9.89], [1.594, 2.156, 5.706], [10.28, 0.24, 6.059], [2.362, 7.375, 8.73], [5.329, 7.936, 9.248], [8.65, 7.981, 15.05], [8.092, 7.309, 8.248], [8.404, 1.432, 9.043], [2.152, 1.354, 10.504], [5.896, 4.22, 14.755], [3.715, 9.208, 7.505], [10.084, 4.818, 13.869], [6.853, 9.922, 8.66], [5.203, 6.975, 5.863], [8.649, 4.805, 14.621], [8.313, 3.641, 7.832], [6.037, 0.608, 13.471], [6.952, 8.34, 9.081], [0.012, 2.103, 7.857], [0.078, 7.921, 10.416], [4.516, 6.73, 7.303], [3.172, 1.799, 5.983], [5.078, 5.465, 5.238], [3.427, 1.845, 7.594], [9.614, 3.559, 10.039], [10.362, 1.928, 12.147], [3.462, 0.288, 5.427], [4.916, 3.97, 7.55], [3.071, 2.563, 12.551], [6.876, 0.892, 10.995], [9.313, 2.744, 8.725], [2.31, 6.129, 13.923], [0.502, 9.185, 8.165], [2.99, 9.493, 20.17], [4.361, 4.219, 22.003], [1.884, 2.464, 23.761], [4.693, 5.969, 23.815], [9.943, 2.462, 23.816], [1.884, 5.966, 23.762], [5.69, 2.522, 19.707], [9.378, 6.057, 18.271], [3.25, 9.466, 22.288], [7.133, 9.467, 23.759], [5.838, 7.715, 23.389], [0.587, 4.211, 23.39], [4.361, 0.717, 22.004], [1.833, 7.716, 21.802], [0.586, 7.712, 23.389], [2.482, 5.932, 15.527], [5.7, 8.108, 17.834], [0.589, 0.712, 23.391], [8.501, 9.465, 22.288], [0.159, 7.844, 18.157], [0.516, 2.645, 19.489], [9.613, 0.713, 22.003], [4.377, 2.41, 18.152], [7.083, 7.712, 21.802], [3.099, 0.722, 18.194], [1.884, 9.464, 23.761], [0.164, 5.424, 16.842], [7.135, 5.967, 23.762], [8.131, 0.548, 18.046], [2.94, 5.973, 20.149], [6.925, 4.242, 19.578], [7.871, 2.452, 16.313], [6.621, 9.817, 15.642], [1.665, 7.637, 19.652], [1.835, 4.238, 19.742], [3.25, 5.968, 22.288], [5.836, 0.715, 23.39], [4.692, 9.465, 23.815], [7.131, 2.464, 23.76], [4.233, 9.459, 18.569], [9.57, 9.45, 18.761], [9.944, 5.963, 23.813], [1.833, 4.215, 21.805], [5.625, 0.543, 18.129], [8.5, 2.462, 22.289], [8.5, 5.963, 22.288], [4.69, 2.468, 23.816], [8.2, 9.538, 20.216], [3.022, 2.472, 20.126], [1.793, 9.635, 15.072], [9.611, 4.211, 22.004], [8.233, 2.299, 20.095], [3.25, 2.467, 22.288], [7.083, 0.714, 21.804], [0.524, 9.428, 20.119], [5.835, 4.216, 23.391], [9.493, 2.253, 18.097], [7.081, 4.216, 21.805], [8.252, 6.027, 20.1], [1.833, 0.717, 21.803], [9.612, 7.714, 22.001], [6.755, 7.655, 19.674], [7.653, 5.926, 16.817], [5.781, 5.916, 19.549], [6.88, 0.716, 19.772], [8.211, 7.909, 18.179], [4.362, 7.717, 22.001], [9.943, 9.462, 23.815], [1.636, 0.775, 19.654], [0.19, 0.491, 18.191], [1.502, 4.068, 16.232], [5.655, 9.403, 20.04], [8.6, 4.12, 18.335], [6.657, 1.008, 16.548], [2.913, 7.969, 18.095], [6.766, 8.593, 13.317], [5.908, 3.99, 17.626], [4.126, 3.546, 13.786], [4.338, 6.065, 17.355], [0.628, 7.716, 15.829], [5.188, 1.876, 16.235], [7.178, 4.727, 12.656], [2.363, 10.176, 12.671], [5.755, 7.061, 15.424], [0.621, 6.137, 13.743], [3.37, 5.135, 13.2], [7.137, 4.222, 16.071], [7.002, 7.68, 16.341], [0.313, 2.573, 16.672], [2.861, 3.937, 17.902], [0.996, 1.366, 14.104], [0.488, 5.769, 19.566]]}, "structure_after_r2SCAN": {"cell_angstrom": [10.5, 10.5, 29.0], "elements": "Si Si O O O O Si Si O Si Si Si O O Si O O O O O Si Si Si O Si Si O O Si Si O Si O O O O O Si Si O O O O O O O O O O O Si O Si O O O Si O O O Si O O O O O O O O Si Si O O O O O O O O Hf Hf O Hf Hf O O Hf O O Hf Hf O O O Hf O O O O O O O Hf O O Hf Hf Hf Hf O O Hf Hf O O O Hf Hf O O O O O O Hf O O Hf Hf O O O O Hf O O Hf O O O Hf O Hf O O Ti O O O Ti Sr Sr O Sr O O O O Ti Ti O O Sr O", "tags": "01010001011101111101010101100000111011110001101110110101101000011001101012222211222222211221121212121111111222211221222111212212121221111122111111111111111111111111", "positions_angstrom": [[0.085, 1.847, 6.256], [1.281, 8.462, 9.394], [5.733, 1.923, 8.918], [1.422, 3.869, 11.028], [9.48, 2.924, 5.624], [9.494, 8.159, 6.195], [8.336, 3.964, 6.251], [8.373, 8.174, 13.505], [6.788, 7.422, 5.966], [2.647, 2.831, 11.007], [6.934, 0.9, 9.362], [2.874, 0.061, 11.156], [6.843, 3.628, 5.677], [2.63, 7.623, 13.453], [2.814, 9.168, 13.909], [3.161, 3.088, 15.15], [4.375, 9.308, 14.289], [9.342, 9.152, 12.559], [8.656, 5.58, 6.147], [7.846, 8.342, 10.453], [0.212, 9.227, 6.546], [10.429, 3.313, 11.433], [4.4, 2.756, 8.523], [9.679, 4.463, 12.334], [8.275, 7.118, 6.627], [9.211, 8.094, 11.282], [2.368, 9.348, 10.208], [4.267, 8.167, 5.184], [3.259, 9.254, 5.934], [3.869, 7.798, 8.303], [1.657, 8.867, 5.823], [5.261, 3.991, 5.938], [5.598, 2.812, 12.356], [8.639, 6.929, 12.39], [0.684, 3.721, 14.396], [4.216, 2.88, 5.312], [4.459, 0.386, 11.3], [5.703, 1.232, 12.006], [5.927, 9.644, 14.163], [3.728, 3.326, 9.881], [1.594, 2.156, 5.706], [10.28, 0.24, 6.059], [2.362, 7.375, 8.73], [5.332, 7.926, 9.251], [8.71, 7.968, 15.056], [8.092, 7.309, 8.248], [8.401, 1.432, 9.02], [2.174, 1.35, 10.502], [5.921, 4.154, 14.744], [3.715, 9.208, 7.505], [10.112, 4.795, 13.88], [6.855, 9.913, 8.659], [5.203, 6.975, 5.863], [8.669, 4.773, 14.618], [8.313, 3.641, 7.832], [6.053, 0.584, 13.458], [6.956, 8.335, 9.089], [0.012, 2.103, 7.857], [0.085, 7.927, 10.414], [4.516, 6.73, 7.303], [3.172, 1.799, 5.983], [5.078, 5.465, 5.238], [3.427, 1.845, 7.594], [9.617, 3.552, 10.04], [10.385, 1.92, 12.134], [3.462, 0.288, 5.427], [4.916, 3.97, 7.55], [3.086, 2.555, 12.548], [6.9, 0.872, 10.984], [9.313, 2.744, 8.725], [2.352, 6.099, 13.926], [0.502, 9.185, 8.165], [3.05, 9.398, 20.177], [4.42, 4.123, 22.013], [1.943, 2.368, 23.771], [4.752, 5.872, 23.825], [10.002, 2.365, 23.826], [1.944, 5.87, 23.772], [5.764, 2.447, 19.719], [9.432, 5.979, 18.261], [3.309, 9.369, 22.298], [7.192, 9.371, 23.77], [5.897, 7.618, 23.4], [0.646, 4.115, 23.401], [4.42, 0.62, 22.014], [1.892, 7.62, 21.812], [0.645, 7.616, 23.399], [2.53, 5.89, 15.528], [5.764, 8.034, 17.834], [0.648, 0.616, 23.401], [8.56, 9.368, 22.298], [0.227, 7.759, 18.178], [0.579, 2.556, 19.51], [9.672, 0.617, 22.013], [4.42, 2.33, 18.192], [7.142, 7.616, 21.812], [3.15, 0.631, 18.205], [1.943, 9.368, 23.771], [0.189, 5.384, 16.799], [7.194, 5.871, 23.772], [8.187, 0.481, 18.048], [2.996, 5.882, 20.158], [6.991, 4.166, 19.585], [7.897, 2.392, 16.304], [6.647, 9.781, 15.636], [1.734, 7.542, 19.657], [1.892, 4.151, 19.759], [3.309, 5.872, 22.298], [5.895, 0.619, 23.4], [4.751, 9.369, 23.825], [7.19, 2.368, 23.77], [4.294, 9.379, 18.583], [9.64, 9.366, 18.776], [10.003, 5.866, 23.823], [1.892, 4.119, 21.815], [5.673, 0.481, 18.162], [8.559, 2.366, 22.299], [8.56, 5.867, 22.298], [4.749, 2.372, 23.826], [8.262, 9.44, 20.221], [3.091, 2.379, 20.123], [1.823, 9.624, 15.057], [9.67, 4.115, 22.014], [8.306, 2.203, 20.107], [3.31, 2.371, 22.298], [7.142, 0.618, 21.814], [0.58, 9.34, 20.13], [5.894, 4.12, 23.402], [9.554, 2.174, 18.128], [7.14, 4.12, 21.815], [8.32, 5.951, 20.103], [1.892, 0.621, 21.813], [9.671, 7.618, 22.011], [6.828, 7.577, 19.681], [7.671, 5.85, 16.837], [5.855, 5.839, 19.55], [6.946, 0.632, 19.783], [8.273, 7.83, 18.172], [4.421, 7.621, 22.011], [10.002, 9.366, 23.825], [1.698, 0.685, 19.663], [0.253, 0.415, 18.206], [1.54, 4.024, 16.234], [5.714, 9.314, 20.054], [8.668, 4.039, 18.35], [6.693, 0.954, 16.571], [2.979, 7.881, 18.107], [6.806, 8.575, 13.321], [5.963, 3.911, 17.635], [4.166, 3.522, 13.785], [4.408, 5.985, 17.355], [0.701, 7.687, 15.847], [5.203, 1.791, 16.262], [7.201, 4.72, 12.647], [2.404, 10.15, 12.655], [5.824, 6.995, 15.408], [0.661, 6.103, 13.751], [3.416, 5.119, 13.192], [7.168, 4.156, 16.067], [7.053, 7.616, 16.353], [0.361, 2.534, 16.698], [2.905, 3.864, 17.9], [1.044, 1.348, 14.092], [0.555, 5.664, 19.533]]}, "run_times": ["melt and quench of 2 cells with the learned potential PET-MAD, 64 runs (164 atoms): 2,207 to 5,026 s each on 4 vCPUs (AMD EPYC, Intel Xeon).", "r²SCAN relaxation, 128 runs (164 atoms): 118 to 1,129 s each on 16 vCPUs (AMD EPYC, Intel Xeon).", "HSE06 single point, 4 runs (164 atoms): 443 to 894 s each on 16 vCPUs (AMD EPYC, Intel Xeon)."]}